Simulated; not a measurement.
{"formula": "PbS2", "space_group": "Pa-3", "property": "refractive index and optical absorption", "method": {"name": "r²SCAN with spin–orbit coupling, by independent particles, with the shift that would give HSE06's gap without the coupling, and without excitons, local fields or phonons", "program": "dft", "known_error": "In our tests it missed 15 measured gaps of compounds of Tl, Pb or Bi by 0.4 eV on average, mostly too low, and eight refractive indices were 4% too high."}, "notes": ["Each transition is smeared by 0.1 eV, which limits how well an onset is placed.", "The remaining notes are on the crystal's structure and ground state.", "Without spin–orbit coupling, the gap in r²SCAN+rVV10 of a compound of Pb, Bi or Po can be far wider than the real one, as it is in PbTe and Bi₂Te₃.", "With spin–orbit coupling a gap in r²SCAN+rVV10 is usually too narrow, so it needn't be nearer the real one than the gap without."], "caution": "Some of these results are doubtful; see the notes after them.", "structure": {"cell": {"a": 6.885}, "sites": [["Pb", "4a", 0, 0, 0], ["S", "8c", 0.4128, 0.4128, 0.4128]], "relaxed_in": "r²SCAN+rVV10", "starting_structure": "a calculated one from the Open Quantum Materials Database"}, "values": {"refractive_index_at_long_wavelengths": 3.01, "electronic_permittivity": 9.05, "refractive_index_at_589_nm": 3.46, "abbe_number": null, "onset_of_direct_absorption_at_1_per_μm_eV": 1.28, "onset_above_band_gap_eV": 0.14, "onset_of_direct_absorption_at_10_per_μm_eV": 1.89, "direct_absorption_at_589_nm_per_μm": 19, "efficiency_of_an_ideal_solar_cell_0.5_μm_thick_by_direct_absorption_percent": 28.4}, "ground_state": {"method": "r²SCAN+rVV10", "program": "dft", "energy_above_hull_meV_per_atom": 73, "magnetic_order": "none"}, "notes_on_the_results": {"notes": ["Every transition is moved up by 0.50 eV, which without the coupling would make the least direct gap 1.84 eV, as in HSE06. The coupling narrows r²SCAN's least direct gap by 0.64 eV, to 0.71 eV, which the shift makes 1.21 eV. It narrows r²SCAN's band gap by 0.28 eV, and the same change turns the 1.42 eV in HSE06 into 1.14 eV.", "Up to 8 eV, the mean ε₂, smoothed, has peaks of 9.0 at 3.4 eV, 7.8 at 4.3 eV and 9.9 at 5.7 eV.", "Light of 589 nm lies above the direct gap, so the index there is the real part of a complex one, which we haven't tested and which can change fast with the wavelength. The index doesn't rise from 656 nm to 486, where it is 3.65 and 3.24, so it has no Abbe number.", "Sunlight (AM1.5G) offers 42.7 mA/cm² above the band gap of 1.14 eV, of which a film 500 nm thick on a mirror, with no reflection at its front, absorbs 36.4 by direct transitions. With only the radiative loss of a perfect absorber with that gap, a film's efficiency would be 28.4%.", "Without the coupling, by the same functional and shift, absorption would reach 1 per μm at 1.84 eV, which is 0.42 eV above its band gap of 1.42 eV; at 589 nm the absorption would be 13 per μm and the index 3.52; a film's efficiency would be 18.7%.", "HSE06's own gap with the coupling is 1.00 eV, where this spectrum takes 1.14.", "The remaining notes are on the crystal's structure and ground state.", "Another structure of this formula, one from the Materials Project in space group I4/mcm, lies 46 meV per atom below the crystal."]}, "run_times": {"this_property": ["r²SCAN single point, 2 runs (12 atoms): 6 s (32 k-points) and 8 s (128 k-points) on 4 vCPUs (AMD EPYC).", "r²SCAN single point with band energies, 3 runs (12 atoms, 5×5×5 k-mesh): from 5 s (bands at 7 k-points) to 14 s (bands at 35 k-points) on 4 vCPUs (AMD EPYC), summing to 27 s.", "HSE06 single point with band energies (12 atoms, 54 k-points, bands at 4 k-points): 26 s on 16 vCPUs (AMD EPYC).", "r²SCAN+SOC single point with band energies (12 atoms, 54 k-points, with a search for the band edges over many further k-points): 8 s on 16 vCPUs (AMD EPYC).", "r²SCAN+SOC single point with independent-particle optics (12 atoms, 5×5×5 k-mesh, 20×20×20 k-mesh for the optics, 118 empty bands): 25 min on 32 vCPUs (AMD EPYC).", "r²SCAN single point with independent-particle optics (12 atoms, 5×5×5 k-mesh, 20×20×20 k-mesh for the optics, 59 empty bands): 2.9 min on 16 vCPUs (AMD EPYC).", "r²SCAN single point with independent-particle optics (12 atoms, 5×5×5 k-mesh, 59 empty bands): 63 s on 4 vCPUs (AMD EPYC).", "Together these used 15 vCPU-hours."]}}